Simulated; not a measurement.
{"material": "amorphous Hf₃₄Al₃₁Si₂₉La₆ oxynitride with 13% N", "family": "amorphous high-κ oxides", "design": {"base": "Hf", "second": "Al", "second_percent": 31, "third": "Si", "third_percent": 29, "fourth": "La", "fourth_percent": 6, "nitrogen": 13}, "nominal_atomic_percent": {"Al": 11.46, "Hf": 12.57, "La": 2.22, "N": 8.19, "O": 54.83, "Si": 10.72}, "method": "One cell of this glass, which learned potentials quenched from the melt and DFT then relaxed. One cell's values scatter about the glass's. Springs kept the hot anions from pairing. So fast a quench leaves more disorder than a real glass has, and the composition may really crystallise or unmix. VASP then calculated the cells in r²SCAN+rVV10 at one k-point, without spin. A cell counts as relaxed if no force is over 0.15 eV/Å. A learned potential proposes how the ions follow a strain or a field, and directions in which it slides are pinned. That can leave one cell's modulus a fifth too high. The moduli are Voigt's averages, an upper bound. Neighbours are counted within 1.32 times the cation's usual distance to its three nearest anions, and their means are over the cations. The mean bond length averages each kind of bond's median. The formation energy is from the elements' crystals and molecules, whose runs had their own cutoff and k-meshes, with no correction. The electrons' responses are plain r²SCAN's. The spectrum is of independent electrons on a finer mesh, with the empty bands raised by HSE06's shift. Tauc's line is fitted where α is 30,000 to 200,000 per cm, and no gap is given where it ends well below the cells' lowest transitions. The index is at 633 nm, from ε∞ in a finite field, with that spectrum's dispersion.", "check_against_measurements": {"summary": "Against measurements on dense films and bulk glasses of oxides and oxynitrides, this method's mean error, and its root-mean-square error in a change, were: density 1% low and 5% (45 cases); Young's modulus 18% low and 21% (29 cases); index 1% high and 3% (34 cases); dielectric constant κ 3% low and 37% (76 cases); Tauc gap 13% low and 23% (31 cases, and 1 with no value). Over amorphous materials of all sorts, they were 1% high and 2% for 50 bond lengths, and 1% high and 13% for 53 coordination numbers. No formation energy or thermal conductivity was compared.", "properties": {"density": {"bar": "met", "least_change_taken_as_resolved": "12%"}, "Young's modulus": {"bar": "missed, with an error in a change of 21% (23% among films), against a bar of 11% and 64% for predicting no change", "least_change_taken_as_resolved": "26%"}, "refractive index": {"bar": "missed, with an error in a change of 4.1% among films, against a bar of 3.5% and 19% for predicting no change", "least_change_taken_as_resolved": "7%"}, "dielectric constant κ": {"bar": "missed, with an error in a change of 37% (45% among films), against a bar of 15% and 90% for predicting no change", "least_change_taken_as_resolved": "57%"}, "Tauc gap": {"bar": "missed, with an error in a change of 23%, against a bar of 9% and 39% for predicting no change", "least_change_taken_as_resolved": "26%"}, "mean bond length": {"bar": "missed, with an error in a change of 2.7% among films, against a bar of 2% and 22% for predicting no change", "least_change_taken_as_resolved": "4%"}, "mean coordination number": {"bar": "missed, with an error in a change of 13% (15% among films), against a bar of 10% and 69% for predicting no change", "least_change_taken_as_resolved": "17%"}}}, "atoms_in_the_cell": {"Al": 12, "Hf": 12, "La": 2, "N": 8, "O": 55, "Si": 11}, "density_g_per_cm3": 5.099, "youngs_modulus_gpa": 123.02, "mean_coordination": 4.919, "mean_bond_length_angstrom": 1.935, "formation_energy_ev_per_atom": -3.055, "static_dielectric_constant": 10.215, "refractive_index": 1.812, "tauc_gap_ev": 5.272, "bulk_modulus_gpa": 94.513, "shear_modulus_gpa": 47.94, "electronic_dielectric_constant": 3.206, "hse06_gap_between_levels_at_gamma_ev": 4.923, "failures": [], "structure_from_the_learned_potential": {"cubic_cell_side_angstrom": 10.965, "positions_angstrom": {"Al": [[8.791, 9.216, 2.203], [10.093, 6.458, 9.229], [1.875, 9.973, 6.86], [7.751, 3.132, 8.306], [4.116, 8.935, 3.856], [7.936, 8.449, 10.518], [1.915, 7.858, 8.59], [10.24, 9.645, 5.019], [7.004, 5.133, 6.038], [2.857, 3.772, 2.811], [0.916, 1.925, 2.233], [9.585, 4.411, 6.898]], "Hf": [[6.647, 3.388, 0.455], [5.763, 7.178, 1.382], [3.125, 9.064, 0.91], [6.141, 10.543, 0.972], [2.059, 6.076, 0.1], [4.693, 9.196, 9.057], [5.658, 2.104, 3.685], [7.731, 1.357, 6.215], [0.624, 0.707, 9.999], [1.977, 1.974, 7.62], [10.313, 3.54, 10.405], [6.504, 5.955, 9.228]], "La": [[1.533, 6.649, 3.455], [8.794, 4.082, 3.142]], "N": [[9.027, 0.021, 5.253], [7.871, 3.532, 6.509], [1.077, 10.048, 5.227], [4.464, 10.192, 10.796], [10.231, 6.019, 7.48], [7.786, 1.323, 8.236], [10.333, 1.88, 3.453], [7.197, 8.709, 1.208]], "O": [[0.794, 8.308, 7.27], [5.965, 7.831, 9.867], [10.68, 9.482, 3.188], [7.81, 1.978, 4.126], [2.989, 3.686, 7.646], [2.556, 2.612, 1.416], [0.991, 2.089, 5.944], [1.144, 9.963, 0.154], [5.582, 0.643, 2.475], [0.467, 2.504, 8.933], [1.207, 6.304, 5.583], [7.486, 9.972, 9.761], [5.449, 10.29, 7.554], [2.434, 9.022, 3.073], [1.097, 7.647, 1.124], [1.279, 3.313, 3.529], [1.636, 0.393, 2.639], [2.646, 1.592, 9.89], [3.889, 2.7, 3.724], [4.071, 7.382, 4.619], [2.898, 8.11, 10.061], [3.514, 5.243, 3.5], [8.155, 5.85, 4.872], [9.296, 3.903, 8.695], [4.814, 2.695, 0.188], [1.146, 0.032, 8.165], [10.046, 6.228, 3.24], [2.096, 6.068, 8.76], [10.283, 3.911, 5.312], [2.92, 4.243, 10.231], [5.741, 1.242, 5.737], [8.492, 10.938, 2.445], [3.094, 8.945, 7.747], [9.639, 0.492, 10.004], [0.035, 5.391, 10.435], [8.741, 3.662, 0.679], [3.239, 0.536, 6.788], [4.478, 10.132, 4.983], [7.139, 6.11, 7.435], [6.338, 5.492, 0.408], [0.213, 2.082, 0.6], [4.796, 9.032, 2.222], [6.551, 3.486, 2.472], [3.706, 7.031, 1.101], [0.249, 7.872, 9.673], [5.933, 6.376, 3.123], [9.635, 8.828, 0.58], [8.365, 8.299, 3.633], [4.621, 5.62, 8.663], [9.995, 7.85, 5.448], [8.491, 6.936, 9.796], [5.453, 5.021, 5.299], [6.696, 3.894, 9.414], [1.851, 5.027, 1.678], [7.18, 1.227, 10.954]], "Si": [[0.131, 7.028, 6.49], [0.21, 8.617, 0.169], [1.244, 10.112, 3.561], [9.073, 7.028, 4.257], [4.775, 5.971, 4.201], [3.225, 4.882, 8.66], [0.251, 2.74, 4.689], [8.986, 0.842, 3.729], [8.043, 0.535, 9.689], [4.721, 0.031, 6.296], [3.248, 2.686, 10.913]]}}, "structure_relaxed_by_dft": {"cubic_cell_side_angstrom": 10.962, "positions_angstrom": {"Al": [[8.789, 9.212, 2.203], [10.09, 6.451, 9.235], [1.871, 9.977, 6.853], [7.737, 3.128, 8.299], [4.12, 8.935, 3.852], [7.919, 8.436, 10.526], [1.919, 7.872, 8.587], [10.236, 9.626, 5.012], [7.006, 5.124, 6.034], [2.843, 3.773, 2.8], [0.908, 1.932, 2.221], [9.573, 4.415, 6.899]], "Hf": [[6.641, 3.382, 0.465], [5.747, 7.187, 1.352], [3.118, 9.078, 0.921], [6.158, 10.542, 0.993], [2.058, 6.089, 0.088], [4.691, 9.177, 9.073], [5.649, 2.12, 3.706], [7.734, 1.342, 6.222], [0.622, 0.703, 9.994], [1.969, 1.978, 7.612], [10.31, 3.54, 10.389], [6.515, 5.936, 9.243]], "La": [[1.553, 6.648, 3.452], [8.789, 4.078, 3.117]], "N": [[9.019, 0.01, 5.242], [7.867, 3.518, 6.503], [1.077, 10.04, 5.219], [4.479, 10.184, 10.802], [10.237, 6.014, 7.485], [7.793, 1.319, 8.242], [10.32, 1.881, 3.45], [7.199, 8.697, 1.225]], "O": [[0.795, 8.307, 7.266], [5.966, 7.807, 9.904], [10.679, 9.479, 3.178], [7.802, 1.976, 4.134], [2.983, 3.687, 7.639], [2.54, 2.618, 1.405], [0.993, 2.086, 5.928], [1.147, 9.967, 0.152], [5.598, 0.664, 2.491], [0.449, 2.498, 8.919], [1.229, 6.295, 5.582], [7.461, 9.969, 9.79], [5.451, 10.283, 7.565], [2.442, 9.026, 3.07], [1.104, 7.653, 1.125], [1.258, 3.332, 3.511], [1.629, 0.394, 2.621], [2.633, 1.6, 9.87], [3.866, 2.691, 3.713], [4.082, 7.376, 4.603], [2.908, 8.13, 10.053], [3.525, 5.237, 3.48], [8.162, 5.841, 4.874], [9.278, 3.91, 8.696], [4.806, 2.691, 0.184], [1.14, 0.032, 8.163], [10.047, 6.213, 3.228], [2.105, 6.081, 8.757], [10.274, 3.916, 5.317], [2.921, 4.248, 10.223], [5.736, 1.236, 5.743], [8.481, 10.939, 2.435], [3.094, 8.956, 7.74], [9.631, 0.476, 10.015], [0.036, 5.393, 10.434], [8.736, 3.653, 0.676], [3.238, 0.549, 6.798], [4.459, 10.117, 5.003], [7.139, 6.09, 7.439], [6.339, 5.479, 0.416], [0.209, 2.086, 0.59], [4.805, 9.05, 2.225], [6.55, 3.496, 2.483], [3.694, 7.047, 1.104], [0.257, 7.87, 9.672], [5.94, 6.373, 3.093], [9.632, 8.825, 0.586], [8.378, 8.302, 3.645], [4.627, 5.625, 8.672], [10.019, 7.827, 5.433], [8.487, 6.929, 9.805], [5.465, 5.008, 5.275], [6.694, 3.881, 9.42], [1.868, 5.035, 1.667], [7.174, 1.241, 10.956]], "Si": [[0.148, 7.013, 6.494], [0.209, 8.62, 0.173], [1.246, 10.113, 3.557], [9.079, 7.018, 4.253], [4.787, 5.966, 4.177], [3.227, 4.887, 8.651], [0.244, 2.747, 4.681], [8.974, 0.84, 3.728], [8.035, 0.534, 9.699], [4.716, 0.03, 6.308], [3.239, 2.69, 10.901]]}}, "run_times": ["melt and quench on the learned potential PET-MAD-S 1.6 (with VASP's single points, to correct its pressure), 6 runs (97 to 103 atoms): 7,756 to 8,860 s each on 4 vCPUs (AMD EPYC).", "r²SCAN+rVV10 relaxation in VASP, 6 runs (97 to 103 atoms): 274 to 417 s each on 16 vCPUs (AMD EPYC, Intel Xeon).", "r²SCAN response to a field in VASP, 4 runs (100 atoms): 1,355 to 2,287 s each on 16 vCPUs (AMD EPYC, Intel Xeon).", "r²SCAN+rVV10 force constants in VASP, 4 runs (100 atoms): 507 to 778 s each on 16 vCPUs (AMD EPYC, Intel Xeon).", "r²SCAN+rVV10 elastic constants in VASP, 6 runs (97 to 103 atoms): 923 to 1,635 s each on 16 vCPUs (AMD EPYC, Intel Xeon).", "HSE06 levels in VASP, 4 runs (100 atoms): 213 to 295 s each on 16 vCPUs (AMD EPYC, Intel Xeon).", "r²SCAN optical spectrum in VASP, 4 runs (100 atoms): 550 to 926 s each on 16 vCPUs (AMD EPYC)."]}